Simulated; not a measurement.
{"formula": "Li4Ca2MgSi2N6", "space_group": "C2/m", "property": "point defect", "of": {"defect": "Li vacancy"}, "method": {"name": "HSE06 supercell at one k-point, with the atoms held where r²SCAN left them after a search in PBEsol, and corrected for its size", "program": "VASP 6.6.1, with our DFT code for the band gap and the permittivities, and pydefect 0.10.1 for the correction", "known_error": "This sort of defect wasn't checked systematically, but donors' levels deeper than 0.1 eV were 0.3 eV from measured ones on average, and anion vacancies' 0.5 eV; it binds localised holes less deeply than our study in r²SCAN, by up to 2 eV in the widest gaps."}, "notes": ["Charges from +1 to −1 were calculated, in a supercell of 90 atoms whose images lie 9.8 Å apart. There, at one mean-value k-point, away from Γ, VASP relaxed seven defect structures with PBEsol, and then, with r²SCAN, the best at each charge that the defect held. A relaxation stops, often at its first step in the second functional, once it is predicted to gain under 4 meV more in the first or 8 meV in the second, and that gain is counted. One that runs out of steps may have up to 50 meV left. The size correction (after Kumagai and Oba) uses a static permittivity of 10 to 31 by axis.", "The remaining notes are on the crystal's structure and ground state.", "The gap in r²SCAN is typically 20 to 30% too narrow, by our tests."], "caution": "Some of these results are doubtful; see the notes after them.", "values": {"host_band_gap_eV": 4.59, "stable_charges": [0, -1], "further_charges_may_be_stable": true, "transition_levels": [{"charges": "0/-1", "above_valence_band_eV": null, "below_conduction_band_eV": null}]}, "structure": {"cell": {"a": 5.876, "b": 9.774, "c": 5.597, "beta": 94.88}, "sites": [["Li", "8j", 0.1611, 0.1711, 0.6244], ["Ca", "4g", 0, 0.3221, 0], ["Mg", "2a", 0, 0, 0], ["Si", "4i", 0.3213, 0, 0.3674], ["N", "4i", 0.378, 0, 0.6873], ["N", "8j", 0.1776, 0.1442, 0.2521]], "relaxed_in": "r²SCAN", "starting_structure": "a calculated one from the Materials Project"}, "ground_state": {"method": "r²SCAN", "program": "our DFT code", "energy_above_hull_meV_per_atom": 0, "magnetic_order": "none"}, "notes_on_the_results": {"notes": ["VASP then ran HSE06 on two of the defect's structures and on the perfect cell, with the atoms held. Those are the states that were stable in r²SCAN or might become so, and the hybrid hasn't tested any other charge. The valence-band top is the perfect cell's highest level, moved by r²SCAN's step from its k-point to the true top, and the gap of 4.6 eV is HSE06's by our DFT code.", "As the Fermi level rises through the gap, the defect's charge goes from 0 to −1. (0/−1) isn't settled: at a charge of 0, the study in r²SCAN, with self-interaction taken out, traps its hole, and the hybrid binds it less than that study does, and by under 0.6 eV if at all, on a structure from that study. It isn't known whether the defect can turn positive.", "Counting from the valence-band top, the study from r²SCAN's energies, in the same gap, has (0/−1) at 0.76 eV. That study's energy at a charge of 0 isn't plain r²SCAN's, whose self-interaction tends to spread a carrier. The trapped hole's energy is taken from its orbital, as calculated in the same structure without that carrier.", "At a charge of −1, its 4 nearest N (at first 2.11 to 2.18 Å away) move about 0.1 Å outwards, its 2 nearest Li (at first 2.25 to 2.38 Å away) move about 0.4 Å inwards, and its nearest Si (at first 2.45 Å away) moves about 0.05 Å inwards.", "With self-interaction taken out, the study in r²SCAN traps a hole 0.76 eV from the valence-band top, at a charge of 0. Methods can differ by half an eV or more on such a carrier, even on one structure.", "These further numbers aren't settled. A state at a charge of 0 isn't counted, since a carrier is bound less than in r²SCAN with its self-interaction taken out. If it is counted, then by HSE06's own states, at 0 and −1, (0/−1) lies 0.44 eV above the valence-band top.", "No starting structure put a second hole into the first one's distortion, so a state with two may lie lower than any here, which would deepen its level or add one.", "HSE06 often makes so wide a gap too narrow, by a few tenths of an eV or, in the widest, by over 2 eV, so levels may lie further from one edge or both than is given, and one just inside the true gap may be missed."]}, "run_times": {"this_property": ["Our DFT code, r²SCAN single point (15 atoms, 60 k-points): 8 s on 4 vCPUs (AMD EPYC).", "Our DFT code, HSE06 single point with band energies (15 atoms, 36 k-points, bands at 5 k-points): 34 s on 16 vCPUs (AMD EPYC).", "Our DFT code, r²SCAN single point with band energies (15 atoms, 126 k-points, bands at 4 k-points): 12 s on 4 vCPUs (AMD EPYC).", "Our DFT code, r²SCAN DFPT Γ-point phonons, permittivity and Born charges with their ground state (15 atoms, 60 k-points, further k-points of its own for the field's response): 26 s on 16 vCPUs (AMD EPYC).", "Our DFT code, r²SCAN DFPT Γ-point phonons with their ground state (15 atoms, 240 k-points): 39 s on 16 vCPUs (AMD EPYC).", "pydefect, finite-size charge corrections, 14 runs: 2 to 4 s each on 4 vCPUs, summing to 33 s.", "Its runs, timed or not, include those on the perfect crystal, and the semilocal search for the defect's structures."]}}